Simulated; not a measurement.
{"formula": "Y6RuTe2", "space_group": "P-62m", "property": "Bader charges", "method": {"name": "r²SCAN+rVV10, with Bader's analysis of the density", "program": "our DFT code", "known_error": "In our tests on over 100 crystals, our DFT code's and VASP's mean charges of an element differed by 0.01 e in the median, and by about 0.3 e at most, in perchlorates, where our DFT code's match a calculation with all the electrons."}, "notes": ["A Bader charge is not an oxidation state: in a salt it's usually smaller, and in an alloy it also counts how the atoms share the space.", "Our own script averages the atoms' charges, and gives any maximum of the density on a bond between two like atoms of a non-metal or metalloid to those atoms.", "Electrons between the atoms, as in an electride, count as an atom's unless the density has a maximum there.", "The values leave out spin–orbit coupling."], "structure": {"cell": {"a": 8.286, "c": 4.035}, "sites": [["Y", "3f", 0.3954, 0, 0], ["Y", "3g", 0.7612, 0, 0.5], ["Ru", "1a", 0, 0, 0], ["Te", "2d", "1/3", "2/3", 0.5]], "relaxed_in": "r²SCAN+rVV10", "starting_structure": "a calculated one from the Alexandria database"}, "values": {"mean_charges_e": {"Y": 1.19, "Ru": -3.44, "Te": -1.85}, "mean_basin_volumes_Å3": {"Y": 20.1, "Ru": 40.3, "Te": 39.6}}, "ground_state": {"method": "r²SCAN+rVV10", "program": "our DFT code", "energy_above_hull_meV_per_atom": 1, "magnetic_order": "none"}, "run_times": {"this_property": ["Our DFT code, r²SCAN+rVV10 single point with Bader charges (9 atoms, 432 k-points): 53 s on 4 vCPUs (Intel Xeon)."]}}